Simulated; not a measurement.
{"series": "Responses to fields and strains: ZrO2 with 2 X on cation sites and 3 anion vacancies, in a cell of 32 formula units, stress-free", "what_changes": "the element X", "about": "These values are gathered from the members' own records, and the series may have further members that aren't given here. A pair of members is compared in the methods that have both. The methods disagree on it if two put it in opposite orders, each by more than any stated margin, and it's otherwise too close to tell if one is within that margin. Signs are counted likewise. A percentage is null where the mean size is within the margin. Agreement between methods doesn't show that they're right.", "quantities": [{"quantity": "the polar phase's mean static permittivity", "methods_and_checks": ["DFT, for one domain at 0 K, from structures that the learned potential PET-MAD proposed. Each functional has its own relaxations. Against measurements, the static permittivity of stress-free cells in r²SCAN+rVV10 had errors of −31 to +145% (8 values) in HfO2 and its alloys and −11 to +27% (6 values) in ZrO2 and its alloys."], "members": [{"member": "Li", "note": "No value in r²SCAN+rVV10. It distorted past our own limits for counting it as that phase, or changed its variant."}, {"member": "Na", "r²SCAN+rVV10": 25.1, "r²SCAN": 25.7, "PBEsol": 26.3, "LDA": 25.9, "HSE06": 24.9}, {"member": "K", "note": "Its own record lists a doubt. Of two searches for the stress-free polar phase, before any neutral vacancy was added, the less distorted cell was kept, which lay 10% of the way to another phase or variant. The other, at 29%, was 10 meV per formula unit lower in r²SCAN+rVV10.", "r²SCAN+rVV10": 24.3, "r²SCAN": 25.2, "PBEsol": 25.6, "LDA": 23.9, "HSE06": 24.6}, {"member": "Ag", "note": "No value in r²SCAN+rVV10. It relaxed to a structure nearer to the tetragonal phase."}], "agreement": {"margin": 0.2, "all methods": {"on_each_member's_sign": {"agree": 2, "disagree": 0}, "on_each_pair's_order": {"agree": 1, "disagree": 0}}, "r²SCAN against r²SCAN+rVV10": {"on_each_member's_sign": {"agree": 2, "disagree": 0}, "on_each_pair's_order": {"agree": 1, "disagree": 0}, "mean_difference": 0.75, "mean_absolute_difference_as_percent_of_the_mean_size": 3.0, "mean_absolute_difference_in_changes_between_members_as_percent_of_their_mean_size": 37.5}, "PBEsol against r²SCAN+rVV10": {"on_each_member's_sign": {"agree": 2, "disagree": 0}, "on_each_pair's_order": {"agree": 1, "disagree": 0}, "mean_difference": 1.25, "mean_absolute_difference_as_percent_of_the_mean_size": 5.1, "mean_absolute_difference_in_changes_between_members_as_percent_of_their_mean_size": 12.5}, "LDA against r²SCAN+rVV10": {"on_each_member's_sign": {"agree": 2, "disagree": 0}, "on_each_pair's_order": {"agree": 1, "disagree": 0}, "mean_difference": 0.2, "mean_absolute_difference_as_percent_of_the_mean_size": 2.4, "mean_absolute_difference_in_changes_between_members_as_percent_of_their_mean_size": 150.0}, "HSE06 against r²SCAN+rVV10": {"on_each_member's_sign": {"agree": 2, "disagree": 0}, "on_each_pair's_order": {"agree": 1, "disagree": 0}, "mean_difference": 0.05, "mean_absolute_difference_as_percent_of_the_mean_size": 1.0, "mean_absolute_difference_in_changes_between_members_as_percent_of_their_mean_size": 62.5}}}, {"quantity": "the polar phase's e33, in C/m²", "methods_and_checks": ["DFT, for one domain at 0 K, from structures that the learned potential PET-MAD proposed. Each functional has its own relaxations. Signs are for an axis along the polarisation, as counted from the fluorite structure. This quantity wasn't checked against measurements in HfO2 or ZrO2."], "members": [{"member": "Li", "note": "No value in r²SCAN+rVV10. It distorted past our own limits for counting it as that phase, or changed its variant."}, {"member": "Na", "r²SCAN": -0.63, "PBEsol": -0.72, "LDA": -0.82, "HSE06": -0.55}, {"member": "K", "note": "Its own record lists a doubt. Of two searches for the stress-free polar phase, before any neutral vacancy was added, the less distorted cell was kept, which lay 10% of the way to another phase or variant. The other, at 29%, was 10 meV per formula unit lower in r²SCAN+rVV10.", "r²SCAN": -1.05, "PBEsol": -1.2, "LDA": -1.54, "HSE06": -0.99}, {"member": "Ag", "note": "No value in r²SCAN+rVV10. It relaxed to a structure nearer to the tetragonal phase."}]}, {"quantity": "the polar phase's d33 with its plane clamped, in pm/V", "methods_and_checks": ["DFT, for one domain at 0 K, from structures that the learned potential PET-MAD proposed. Each functional has its own relaxations. Signs are for an axis along the polarisation, as counted from the fluorite structure. This quantity wasn't checked against measurements in HfO2 or ZrO2."], "members": [{"member": "Li", "note": "No value in r²SCAN+rVV10. It distorted past our own limits for counting it as that phase, or changed its variant."}, {"member": "Na", "r²SCAN": -1.81, "PBEsol": -2.15, "LDA": -2.31, "HSE06": -1.53}, {"member": "K", "note": "Its own record lists a doubt. Of two searches for the stress-free polar phase, before any neutral vacancy was added, the less distorted cell was kept, which lay 10% of the way to another phase or variant. The other, at 29%, was 10 meV per formula unit lower in r²SCAN+rVV10.", "r²SCAN": -3.36, "PBEsol": -3.98, "LDA": -4.99, "HSE06": -3.04}, {"member": "Ag", "note": "No value in r²SCAN+rVV10. It relaxed to a structure nearer to the tetragonal phase."}]}, {"quantity": "the tetragonal phase's mean static permittivity", "methods_and_checks": ["DFT, for one domain at 0 K, from structures that the learned potential PET-MAD proposed. Each functional has its own relaxations. Against measurements, the static permittivity of stress-free cells in r²SCAN+rVV10 had errors of −31 to +145% (8 values) in HfO2 and its alloys and −11 to +27% (6 values) in ZrO2 and its alloys."], "members": [{"member": "Li", "note": "In r²SCAN, PBEsol, LDA and HSE06 the tetragonal cell has distorted with the cell's own period, and only 43 to 53% of the Hf and Zr that could have eight bonds keep them. That can halve its permittivity. The other methods are in a less distorted form. The tetragonal phase's ions don't respond linearly to fields of ±1 MV/cm in r²SCAN+rVV10, so its linear values may hold only for much smaller ones.", "r²SCAN+rVV10": 37.4, "r²SCAN": 33.5, "PBEsol": 32.0, "LDA": 29.9, "HSE06": 30.5}, {"member": "Na", "note": "In r²SCAN and HSE06 the tetragonal cell has distorted with the cell's own period, and only 53 to 69% of the Hf and Zr that could have eight bonds keep them. That can halve its permittivity. The other methods are in a less distorted form.", "r²SCAN+rVV10": 34.6, "r²SCAN": 35.8, "PBEsol": 37.5, "LDA": 33.2, "HSE06": 31.8}, {"member": "K", "note": "No value in r²SCAN+rVV10. It distorted past our own limits for counting it as that phase."}, {"member": "Ag", "note": "In r²SCAN and HSE06 the tetragonal cell has distorted with the cell's own period, and only 48% of the Hf and Zr that could have eight bonds keep them. That can halve its permittivity. The other methods are in a less distorted form.", "r²SCAN+rVV10": 54.4, "r²SCAN": 32.5, "PBEsol": 66.0, "LDA": 38.3, "HSE06": 29.5}], "agreement": {"margin": 0.3, "all methods": {"on_each_member's_sign": {"agree": 3, "disagree": 0}, "on_each_pair's_order": {"agree": 0, "disagree": 3}}, "r²SCAN against r²SCAN+rVV10": {"on_each_member's_sign": {"agree": 3, "disagree": 0}, "on_each_pair's_order": {"agree": 0, "disagree": 3}, "mean_difference": -8.2, "mean_absolute_difference_as_percent_of_the_mean_size": 21.4, "mean_absolute_difference_in_changes_between_members_as_percent_of_their_mean_size": 116.7}, "PBEsol against r²SCAN+rVV10": {"on_each_member's_sign": {"agree": 3, "disagree": 0}, "on_each_pair's_order": {"agree": 2, "disagree": 1}, "mean_difference": 3.03, "mean_absolute_difference_as_percent_of_the_mean_size": 15.7, "mean_absolute_difference_in_changes_between_members_as_percent_of_their_mean_size": 85.9}, "LDA against r²SCAN+rVV10": {"on_each_member's_sign": {"agree": 3, "disagree": 0}, "on_each_pair's_order": {"agree": 2, "disagree": 1}, "mean_difference": -8.33, "mean_absolute_difference_as_percent_of_the_mean_size": 19.8, "mean_absolute_difference_in_changes_between_members_as_percent_of_their_mean_size": 74.2}, "HSE06 against r²SCAN+rVV10": {"on_each_member's_sign": {"agree": 3, "disagree": 0}, "on_each_pair's_order": {"agree": 0, "disagree": 3}, "mean_difference": -11.5, "mean_absolute_difference_as_percent_of_the_mean_size": 27.4, "mean_absolute_difference_in_changes_between_members_as_percent_of_their_mean_size": 111.6}}}, {"quantity": "the monoclinic phase's mean static permittivity", "methods_and_checks": ["DFT, for one domain at 0 K, from structures that the learned potential PET-MAD proposed. Each functional has its own relaxations. Against measurements, the static permittivity of stress-free cells in r²SCAN+rVV10 had errors of −31 to +145% (8 values) in HfO2 and its alloys and −11 to +27% (6 values) in ZrO2 and its alloys."], "members": [{"member": "Li", "r²SCAN+rVV10": 18.7, "r²SCAN": 19.1, "PBEsol": 19.5, "LDA": 18.4, "HSE06": 18.5}, {"member": "Na", "r²SCAN+rVV10": 18.8, "r²SCAN": 19.3, "PBEsol": 19.7, "LDA": 18.4, "HSE06": 18.7}, {"member": "K", "r²SCAN+rVV10": 19.3, "r²SCAN": 19.8, "PBEsol": 20.2, "LDA": 18.9, "HSE06": 19.2}, {"member": "Ag", "r²SCAN+rVV10": 19.0, "r²SCAN": 19.5, "PBEsol": 20.0, "LDA": 18.8, "HSE06": 18.8}], "agreement": {"margin": 0.2, "all methods": {"on_each_member's_sign": {"agree": 4, "disagree": 0}, "on_each_pair's_order": {"agree": 3, "disagree": 0, "too_close_to_tell": 3}}, "r²SCAN against r²SCAN+rVV10": {"on_each_member's_sign": {"agree": 4, "disagree": 0}, "on_each_pair's_order": {"agree": 4, "disagree": 0, "too_close_to_tell": 2}, "mean_difference": 0.475, "mean_absolute_difference_as_percent_of_the_mean_size": 2.5, "mean_absolute_difference_in_changes_between_members_as_percent_of_their_mean_size": 15.0}, "PBEsol against r²SCAN+rVV10": {"on_each_member's_sign": {"agree": 4, "disagree": 0}, "on_each_pair's_order": {"agree": 3, "disagree": 0, "too_close_to_tell": 3}, "mean_difference": 0.9, "mean_absolute_difference_as_percent_of_the_mean_size": 4.7, "mean_absolute_difference_in_changes_between_members_as_percent_of_their_mean_size": 30.0}, "LDA against r²SCAN+rVV10": {"on_each_member's_sign": {"agree": 4, "disagree": 0}, "on_each_pair's_order": {"agree": 3, "disagree": 0, "too_close_to_tell": 3}, "mean_difference": -0.325, "mean_absolute_difference_as_percent_of_the_mean_size": 1.7, "mean_absolute_difference_in_changes_between_members_as_percent_of_their_mean_size": 35.0}, "HSE06 against r²SCAN+rVV10": {"on_each_member's_sign": {"agree": 4, "disagree": 0}, "on_each_pair's_order": {"agree": 4, "disagree": 0, "too_close_to_tell": 2}, "mean_difference": -0.15, "mean_absolute_difference_in_changes_between_members_as_percent_of_their_mean_size": 20.0}}}]}